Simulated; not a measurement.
{"formula": "La3RhGa", "space_group": "C2/m", "property": "relaxed structure and formation energy", "method": {"name": "r²SCAN", "program": "dft", "known_error": "On alloys and other crystals with few anions or none in our tests, it missed measured formation enthalpies by 0.05 eV per atom and volumes by 1.5% on average. Its competing phases and elements may have used any of our builds. Put on one zero, their energies agreed within 0.13 meV per atom in nine of ten, but about one magnetic run in fifty ended in another state."}, "notes": ["A learned potential took the relaxation's first steps, and DFT finished it. No distortion of lower symmetry was looked for, except any that an order of spins or orbitals brings, so the crystal may be unstable against one.", "The hull is built from a list of measured and predicted phases of these elements, in the same method. Most of those were relaxed by a learned potential and then loosely by DFT, which in a few left the potential's cell as it was.", "In our tests the cohesive energies of 22 transition metals missed by 0.4 eV per atom on average, and a compound carries its elements' errors in proportion.", "The states at the Fermi level are averaged over about 0.1 eV.", "A label such as La1 counts that element's sites, in the structure's order.", "The formation energy is relative to double hcp La, fcc Rh and α-Ga.", "Our list of phases has no other structure of this formula, so none was compared."], "values": {"formation_energy_eV_per_atom": -0.584, "energy_above_hull_meV_per_atom": 62, "cohesive_energy_eV_per_atom": 4.6, "band_gap_eV": 0.0, "states_at_fermi_level_per_eV_per_atom": 0.75, "unenhanced_sommerfeld_coefficient_mJ_per_K2_per_mol_of_atoms": 1.77, "density_g_per_cm3": 6.91, "volume_Å3_per_atom": 28.31, "magnetic_order": "none", "dimensions_of_bonding": 3, "is_polar": false, "nearest_neighbours_Å": {"Ga–Ga": 2.62, "La–Rh": 2.71}, "neighbours": {"La1": "3 Rh (2 at 2.77 and 1 at 2.96 Å), 1 Ga at 3.37 Å and 9 La at 3.83 to 4.10 Å", "La2": "1 Rh at 3.17 Å, 5 Ga (2 at 3.22, 1 at 3.41 and 2 at 3.80 Å) and 8 La at 3.36 to 4.10 Å", "La3": "2 Rh at 2.71 and 3.03 Å, 3 Ga (2 at 3.31 and 1 at 3.45 Å) and 7 La at 3.36 to 3.95 Å", "Rh": "6 La at 2.71 to 3.17 Å and 1 Rh at 3.05 Å", "Ga": "1 Ga at 2.62 Å and 9 La at 3.22 to 3.80 Å"}, "lowest_mixture_of_other_formulas": [{"formula": "LaGa", "space_group": "Cmcm", "share_of_atoms": 0.4, "formation_energy_eV_per_atom": -0.69, "structure_is_from": "the Materials Project"}, {"formula": "La7Rh3", "space_group": "P6_3mc", "share_of_atoms": 0.333, "formation_energy_eV_per_atom": -0.572, "structure_is_from": "the Materials Project"}, {"formula": "La5Rh3", "space_group": "P-1", "share_of_atoms": 0.267, "formation_energy_eV_per_atom": -0.67, "structure_is_from": "Alexandria"}], "energy_above_that_mixture_meV_per_atom": 62}, "structure": {"cell": {"a": 11.75, "b": 5.473, "c": 9.496, "beta": 111.98}, "sites": [["La", "4i", 0.1232, 0, 0.413], ["La", "4i", 0.3466, 0, 0.8643], ["La", "4i", 0.3747, 0, 0.2297], ["Rh", "4i", 0.3948, 0, 0.5575], ["Ga", "4i", 0.0867, 0, 0.9443]], "relaxed_in": "r²SCAN", "before_relaxation": {"source": "a calculated one from the Alexandria database", "space_group": "C2/m", "cell": {"a": 11.822, "b": 5.52, "c": 9.398, "beta": 111.99}, "sites": [["La", "4i", 0.1211, 0, 0.4108], ["La", "4i", 0.3462, 0, 0.8598], ["La", "4i", 0.3731, 0, 0.2269], ["Rh", "4i", 0.3914, 0, 0.554], ["Ga", "4i", 0.0903, 0, 0.9469]]}}, "notes_on_the_results": {"notes": ["No lower state came from starting with parallel or opposed spins."]}, "run_times": {"relaxation_and_ground_state": ["The learned potential PET-MAD, first guess at the structure, which DFT may not use (10 atoms): 19 s on 4 vCPUs (AMD EPYC).", "r²SCAN single point, 2 runs (10 atoms): 17 s (120 k-points, light settings) and 27 s (30 k-points, spin-polarised) on 4 vCPUs (AMD EPYC).", "r²SCAN single point, 10 runs (10 atoms): from 11 s to 25 s (both of those: 120 k-points, spin-polarised, light settings) on 16 vCPUs, summing to 2.7 min.", "r²SCAN relaxation (10 atoms, 144 k-points, 8 steps): 24 s on 16 vCPUs (AMD EPYC).", "r²SCAN single point with band energies (10 atoms, 192 k-points, bands at 219 k-points): 23 s on 16 vCPUs (AMD EPYC).", "Together these used 59 vCPU-minutes."]}}